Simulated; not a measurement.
{"formula": "InAlN2", "space_group": "Pmc2_1", "property": "point defect", "of": {"defect": "Mg on Al's site"}, "method": {"name": "r²SCAN supercell at one k-point, searched from several starting structures in PBEsol, corrected for its size, and set against HSE06's band edges", "program": "VASP 6.6.1, with our DFT code for the band edges and the permittivity, and pydefect 0.10.1 for the correction", "known_error": "Twenty-four acceptors' levels were 0.26 eV from measured ones on average, and mostly too deep, and localised holes were up to 0.8 eV too deep; formation energies were 0.5 eV off for Schottky and Frenkel pairs, nearly all in halides, and a like calculation of neutral oxygen vacancies was 0.8 eV off."}, "notes": ["Charges from +1 to −1 were calculated, in a supercell of 64 atoms whose images lie 10.3 Å apart. There, at one mean-value k-point, away from Γ, VASP relaxed eight defect structures with PBEsol, and then, with r²SCAN, the best at each charge that the defect held. A relaxation stops, often at its first step in the second functional, once it is predicted to gain under 4 meV more in the first or 8 meV in the second, and that gain is counted. One that runs out of steps may have up to 50 meV left. The size correction (after Kumagai and Oba) uses a static permittivity of 9.6 to 11.0 by axis.", "The remaining notes are on the crystal's structure and ground state.", "The gap in r²SCAN is typically 20 to 30% too narrow, by our tests."], "caution": "Some of these results are doubtful; see the notes after them.", "structure": {"cell": {"a": 3.294, "b": 5.771, "c": 5.372}, "sites": [["In", "2a", 0, 0.176, 0], ["Al", "2b", 0.5, 0.3394, 0.4984], ["N", "2a", 0, 0.1893, 0.5937], ["N", "2b", 0.5, 0.3659, 0.1484]], "relaxed_in": "r²SCAN", "starting_structure": "an ordered model of a disordered alloy, made by putting other elements into a structure from the Materials Project or the Crystallography Open Database and relaxing it with the learned potential PET-OMat"}, "values": {"host_band_gap_eV": 2.5, "stable_charges": [0, -1], "further_charges_may_be_stable": true, "transition_levels": [{"charges": "0/-1", "above_valence_band_eV": 0.43, "below_conduction_band_eV": 2.08}], "formation_energy_with_fermi_level_at_valence_band_top_eV": {"0": 1.79, "-1": 2.21}, "formation_energy_with_fermi_level_in_mid_gap_eV": 0.96, "growth_for_these_energies": {"chemical_potentials_from_elements_at_0_K_eV": {"Mg": -1.4, "Al": -3.06}, "in_equilibrium_with": ["the phases into which the crystal would decompose, in its place", "elemental In", "solid AlN from the Materials Project", "solid Mg₃N₂ from the Materials Project"]}, "unpaired_electrons": {"0": 1, "-1": 0}}, "ground_state": {"method": "r²SCAN", "program": "our DFT code", "energy_above_hull_meV_per_atom": 39, "magnetic_order": "none"}, "notes_on_the_results": {"notes": ["Aligned by the mean electrostatic potential, HSE06's valence-band top lies 0.58 eV below r²SCAN's, and its conduction-band bottom 0.13 eV above r²SCAN's, whose gap is 1.80 eV with the supercell's settings. Unless it is said below, a deep level stays put while those edges move, so its depth changes by that edge's shift.", "At the level (0/−1) the hole is localised on and around one N (one with 1 Al, 2 In and 1 Mg neighbours), though it is at the point of spreading. Its energy is taken from the orbital that it empties, in the distorted cell with that orbital filled, since r²SCAN would spread it out, and moves with the valence-band top from r²SCAN to HSE06. In our tests holes that spread this far over their neighbours came out 0.2 to 0.3 eV too deep in a cell of the usual size. It isn't known whether the defect can turn positive, since no starting structure put a second hole into the first one's distortion.", "At a charge of −1, it has 4 N at 2.03 to 2.08 Å, where Al had 4 N at 1.88 to 1.93 Å. At a charge of 0 the defect has the localised hole. 30% of its orbital is on one N, with 36% in all on three more N, up to 6.6 Å away. The first N's bond to Al, of 1.84 Å, lengthens by 0.04 Å, its bond to Mg, of 2.03 Å, lengthens by 0.02 Å, and its 2 bonds to In, of 2.09 Å, lengthen by 0.08 Å.", "By these energies the crystal can't form from N₂ at 1000 K and 1 bar (−1.03 eV for N), so, of the growths that its competing phases allow, the one that needs the least of that gas is taken, whether or not it is the best. These energies put the crystal 39 meV per atom above its competing phases of other formulas, so it is taken as level with them, which narrows the chemical potentials' range or fixes them.", "The following capture's numbers are only for information, and aren't settled, since the carrier is loosely trapped, and in GaN such a one's emission came out 0.8 eV too low. At a charge of 0 the defect can capture an electron from the conduction-band bottom, which frees 2.08 eV. The atoms then move, by 1.4 amu^½ Å in mass-weighted distance, and give 0.47 eV to phonons, so the emission peaks at 1.61 eV. Of that relaxation, 0.16 eV is the correction for the cell's size, mostly for the ions' polarisation beyond it. The motion and its forces are only those within the cell. By the forces that set off that motion, the phonons' mean energy is 61 meV, and so the Huang–Rhys factor is 7.8. That makes the band 0.40 eV wide at half its height in the cold, and 0.44 eV at 300 K. The two states' parabolas cross 1.4 eV up, which is the classical barrier to capture without light. Any error in HSE06's gap passes into these energies.", "With the Fermi level at the valence-band top, the formation energy is 2.98 eV at a charge of +1. By these runs that charge is never stable, and in a larger cell the defect may not keep it.", "With the Fermi level less than 0.29 eV below the conduction-band bottom its energy is below zero, so it would form until it had pushed the Fermi level back.", "Only the nearest neighbours are listed, so longer bonds may be left out. HSE06 often makes so wide a gap too narrow, by a few tenths of an eV or, in the widest, by over 2 eV, so levels may lie further from one edge or both than is given, and one just inside the true gap may be missed. The edges' error also passes into the formation energies of charged states, and of those with a shallow or localised carrier.", "The remaining notes are on the crystal's structure and ground state.", "Another structure of this formula, one from the Materials Project in space group Pna2_1, lies 26 meV per atom below the crystal."]}, "run_times": {"this_property": ["Our DFT code, r²SCAN single point (8 atoms, 90 k-points): 6 s on 4 vCPUs (AMD EPYC).", "Our DFT code, HSE06 single point with band energies (8 atoms, 108 k-points, bands at 2 k-points): 31 s on 16 vCPUs (AMD EPYC).", "Our DFT code, r²SCAN single point with band energies (8 atoms, 250 k-points, bands at 4 k-points): 8 s on 4 vCPUs (AMD EPYC).", "Our DFT code, r²SCAN DFPT Γ-point phonons, permittivity and Born charges with their ground state (8 atoms, 144 k-points, further k-points of its own for the field's response): 22 s on 16 vCPUs (AMD EPYC).", "pydefect, finite-size charge corrections, 13 runs: 2 to 3 s each on 4 vCPUs (AMD EPYC), summing to 28 s.", "Its runs, timed or not, include those on the perfect crystal, and any on an element, but not those behind its hull of competing phases."]}}